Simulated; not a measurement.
{"formula": "Bi2(AsO5)(OH)", "space_group": "Cm", "property": "refractive index and optical absorption", "method": {"name": "r²SCAN with spin–orbit coupling, by independent particles, with the shift that would give HSE06's gap without the coupling, and without excitons, local fields or phonons", "program": "dft", "known_error": "In our tests it missed 15 measured gaps of compounds of Tl, Pb or Bi by 0.4 eV on average, mostly too low, and eight refractive indices were 4% too high."}, "notes": ["Each transition is smeared by 0.1 eV, which limits how well an onset is placed.", "The remaining notes are on the crystal's structure and ground state.", "With spin–orbit coupling a gap in r²SCAN is usually too narrow, so it needn't be nearer the real one than the gap without."], "structure": {"cell": {"a": 7.686, "b": 7.456, "c": 5.688, "beta": 128.76}, "sites": [["Bi", "4b", 0, 0.2432, 0], ["H", "2a", 0.0125, 0, 0.5973], ["As", "2a", 0.4246, 0, 0.4011], ["O", "2a", 0.0944, 0, 0.813], ["O", "2a", 0.1499, 0, 0.3137], ["O", "2a", 0.6066, 0, 0.787], ["O", "2a", 0.5994, 0, 0.2958], ["O", "4b", 0.3675, 0.2335, 0.2944]], "relaxed_in": "r²SCAN", "starting_structure": "a calculated one from the Alexandria database"}, "values": {"refractive_index_at_long_wavelengths": 2.18, "electronic_permittivity": 4.74, "refractive_index_at_589_nm": 2.25, "refractive_index_at_589_nm_by_polarisation": {"at 53° from c": 2.12, "at 15° from a": 2.29, "along b": 2.33}, "birefringence_at_long_wavelengths": 0.18, "birefringence_at_589_nm": 0.206, "abbe_number": 23, "onset_of_direct_absorption_at_1_per_μm_eV": 4.17, "onset_above_band_gap_eV": 1.08, "onset_of_direct_absorption_at_10_per_μm_eV": 4.53, "direct_absorption_at_589_nm_per_μm": 0, "efficiency_of_an_ideal_solar_cell_0.5_μm_thick_by_direct_absorption_percent": 0.0}, "ground_state": {"method": "r²SCAN", "program": "dft", "energy_above_hull_meV_per_atom": 57, "magnetic_order": "none"}, "notes_on_the_results": {"notes": ["Every transition is moved up by 0.87 eV, which without the coupling would make the least direct gap 4.17 eV, as in HSE06. The coupling narrows r²SCAN's least direct gap by 0.30 eV, to 3.00 eV, which the shift makes 3.87 eV. It narrows r²SCAN's band gap by 0.34 eV, and the same change turns the 3.43 eV in HSE06 into 3.09 eV.", "Direct absorption that is under 1 per μm, but can still matter in a thick piece, begins at the least direct gap of 3.87 eV.", "Some polarisation reaches 1 per μm at 4.12 eV, and at 4.27 eV all of them do, a spread of 0.16 eV. The first polarisation lies at 4° from c and the last along b, 90° apart.", "Up to 11 eV, the mean ε₂, smoothed by 0.1 eV, has peaks of 6.3 at 6.0 eV, 5.8 at 7.2 eV and 6.1 at 8.3 eV.", "Sunlight (AM1.5G) offers 1.4 mA/cm² above the band gap of 3.09 eV, of which a film 500 nm thick on a mirror, with no reflection at its front, absorbs 0.0 by direct transitions. With only the radiative loss of a perfect absorber with that gap, a film's efficiency would be 0.0%. With so indirect a gap a real film also absorbs with a phonon's help, as silicon does, and could be far more efficient.", "Without the coupling, by the same functional and shift, absorption would reach 1 per μm at 4.55 eV, which is 1.12 eV above its band gap of 3.43 eV; the spread between polarisations would be 0.26 eV; the index at 589 nm would be 2.19; the Abbe number would be 28.0; a film's efficiency would be 0.0%.", "The remaining notes are on the crystal's structure and ground state.", "Without spin–orbit coupling, a wide gap in r²SCAN of an oxide of Bi is typically within about 10% of the measured edge of absorption."]}, "run_times": {"this_property": ["r²SCAN single point, 2 runs (10 atoms): 11 s (75 k-points) and 39 s (294 k-points) on 4 vCPUs (Intel Xeon).", "HSE06 single point with band energies (10 atoms, 75 k-points, bands at 5 k-points): 16 s on 16 vCPUs (Intel Xeon).", "r²SCAN+SOC single point with band energies (10 atoms, 75 k-points, with a search for the band edges over many further k-points): 28 s on 16 vCPUs (Intel Xeon).", "r²SCAN+SOC single point with independent-particle optics (10 atoms, 160 k-points, 4,320-point k-mesh for the optics, 140 bands): 9.2 min on 16 vCPUs (Intel Xeon).", "r²SCAN single point with independent-particle optics (10 atoms, 160 k-points, 4,320-point k-mesh for the optics, 70 bands): 2.3 min on 16 vCPUs (Intel Xeon).", "r²SCAN single point with independent-particle optics (10 atoms, 120 k-points, 60-point k-mesh for the optics, 70 bands, k·p interpolation between the k-points): 61 s on 4 vCPUs (Intel Xeon).", "Together these used 3.4 vCPU-hours."]}}